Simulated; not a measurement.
{"property": "migration barrier of a dopant or an impurity", "host": "TaN", "host_structure": "WC-type", "guest": "Ru", "defect": "Ru on a site of Ta, paired with a vacancy of Ta", "definition": "The highest point of the lowest path that was found on which the guest can travel without end in at least one direction, counted from the defect's lowest form (a form is a relaxed local minimum). As for diffusion in equilibrium, the path needn't pass through that form, though a guest that starts there has to get out of it first. Only paths on which the vacancy stays within 4.2 Å of the guest's site count, so the path has any way that the vacancy needs round the guest as well as their exchange. At most one host atom may be on a site of another element, and it has to stay near the guest. It leaves out the energy to form the vacancy.", "method": "Plane-wave PAW DFT in our DFT code, on the host's r²SCAN lattice, with the supercell fixed and all atoms free. Forms were relaxed from many starts and joined by climbing-image elastic bands, in r²SCAN at 420 eV, in 96 sites with 2×2×2 k-points. In all it took 36 relaxations and 50 bands in r²SCAN. r²SCAN's barrier is from single points on the deciding structures, at 520 eV with 5×5×4 k-points. It has no spin polarisation. There is no zero-point, thermal, spin–orbit or added dispersion term.", "known_errors": "r²SCAN missed 10 measured activation energies of solutes in Cu and Al by 0.23 eV on average (at worst 0.56 too low). No other host was checked. The search can miss a lower form or path. A second one, with other random starts and twice the effort, moved 3 of 97 barriers by over 0.1 eV. VASP, on the same structures, came within 0.02 eV of 18 r²SCAN barriers of closed-shell defects in hosts with a gap, on average, and 0.11 at worst.", "doubts": ["Some of these results are doubtful; see the notes after them."], "migration_barrier_eV": {"r2SCAN": 3.77}, "r2SCAN_barrier_is_for_travel": "within the (0 0 1) plane", "highest_hop_in_which_the_guest_moves": {"top_over_the_lowest_form_eV": {"r2SCAN": 3.47}, "top_over_its_own_lower_end_in_r2SCAN_as_relaxed_eV": 2.69}, "directions": {"about": "These are r²SCAN's as relaxed, and those by extent count from form A. Directions and planes are in the conventional cell, and stand for their equivalents, which together may span more dimensions than one path does. All but the lowest had a lighter search, and so are upper bounds.", "r2SCAN_barriers_by_extent_of_travel_eV": {"within the (0 0 1) plane": 3.69, "in all three dimensions": 4.7}}, "path": {"about": "Structures and energies here are r²SCAN's as relaxed, before the final single points, and energies count from form A. A letter stands for all of a form's copies by symmetry, and a hop may be taken either way. Up to five of the lowest forms are listed, with those on the path. Other atoms than those named may lie well off their sites.", "forms": {"A": {"r2SCAN_energy_eV": 0.0, "is": "Ru between the sites, which leaves two sites empty, 2.9 Å apart. Nearest to the guest are 3 N at 1.95 Å."}, "B": {"r2SCAN_energy_eV": 0.71, "is": "Ru on a site of Ta, with a site of Ta empty 2.9 Å from its own. Nearest to the guest are 4 N at 2.17 to 2.18 Å, 2 N at 2.57 to 2.58 Å and 2 Ta at 2.66 to 2.70 Å."}, "C": {"r2SCAN_energy_eV": 0.76, "is": "Ru 0.3 Å from a site of Ta, with a site of Ta empty 2.9 Å from its own. Nearest to the guest are 4 N at 2.17 to 2.19 Å, 2 N at 2.56 to 2.57 Å and 2 Ta at 2.68 to 2.71 Å."}, "D": {"r2SCAN_energy_eV": 0.97, "is": "Ru 0.3 Å from a site of Ta, with a site of Ta empty 4.1 Å from its own. Nearest to the guest are 4 N at 2.10 to 2.22 Å and 1 N at 2.55 Å."}, "E": {"r2SCAN_energy_eV": 1.01, "is": "Ru 0.4 Å from a site of Ta, with a site of Ta empty 2.9 Å from its own. Nearest to the guest are 3 N at 2.11 to 2.12 Å."}}, "hops": [{"hop": 1, "between": ["B", "B"], "largest_moves": "Ta by 2.8 Å and Ru by 0.6 Å", "r2SCAN_energies_along_it_eV": [0.71, 0.8, 1.77, 3.3, 3.69, 3.28, 1.72, 0.82, 0.75], "is_the_highest": true, "its_moments_or_occupations_change_on_the_way": true}, {"hop": 2, "between": ["B", "B"], "largest_moves": "Ru by 3.0 Å", "r2SCAN_energies_along_it_eV": [0.71, 0.82, 1.45, 2.93, 3.37, 2.87, 1.36, 0.78, 0.68]}, {"hop": 3, "between": ["B", "B"], "largest_moves": "Ta by 2.9 Å and Ru by 0.5 Å", "r2SCAN_energies_along_it_eV": [0.71, 1.59, 2.64, 2.82, 3.02, 2.82, 2.64, 1.58, 0.71]}], "a_sequence_of_hops_that_repeats": [1, 2, 3], "at_the_highest_saddle": "Nearest to the guest are 4 N at 2.18 to 2.19 Å, 2 N at 2.59 Å and 2 Ta at 2.64 to 2.65 Å.", "r2SCAN_top_of_the_lowest_path_found_that_passes_through_A_as_relaxed_eV": 4.7}, "r2SCAN_as_relaxed_by_sites_in_the_supercell_eV": {"96": 3.69}, "structures": {"about": "The cells are the host's r²SCAN ones. The atoms are those within 4.5 Å of the guest, in Å from it, as r²SCAN relaxed them. The saddle needn't lie beside the lowest form.", "space_group": "P-6m2 (187)", "conventional_cell_ang": [[2.936, 0.0, 0.0], [-1.468, 2.543, 0.0], [0.0, 0.0, 2.885]], "supercell_ang": [[0.0, -10.171, 0.0], [-8.808, 5.085, 0.0], [0.0, 0.0, -11.538]], "lowest_form": ["Ru 0.00 0.00 0.00", "N -0.01 1.95 0.00", "N 1.69 -0.98 0.00", "N -1.69 -0.98 0.00", "Ta 1.42 2.53 1.45", "Ta 2.90 -0.03 1.45", "Ta 1.42 2.53 -1.45", "Ta 2.90 -0.03 -1.45", "Ta -1.44 2.54 1.45", "Ta 1.48 -2.51 1.45", "Ta -2.92 -0.04 1.45", "Ta -1.49 -2.51 1.45", "Ta -1.44 2.54 -1.45", "Ta 1.48 -2.51 -1.45", "Ta -2.92 -0.04 -1.45", "Ta -1.49 -2.51 -1.45", "N 2.92 1.68 0.00", "N -2.92 1.68 0.00", "N 0.00 -3.37 0.00", "N 1.55 -0.90 2.95", "N -0.01 1.80 2.95", "N -0.01 1.80 -2.95", "N -1.56 -0.90 2.95", "N 1.55 -0.90 -2.95", "N -1.56 -0.90 -2.96", "Ta -0.01 0.00 4.24", "Ta -0.01 0.00 -4.24", "N 2.91 1.68 2.87", "N 2.91 1.68 -2.88", "N -2.92 1.68 2.87", "N 0.00 -3.37 2.87", "N -2.92 1.68 -2.87", "N 0.00 -3.37 -2.87", "N 1.47 4.24 0.00", "N 4.41 -0.85 0.00", "N -1.48 4.25 0.00", "N 2.94 -3.40 0.00", "N -4.42 -0.85 0.00", "N -2.95 -3.40 0.00"], "highest_saddle": ["Ru 0.00 0.00 0.00", "N -1.23 -1.06 -1.46", "N -1.23 -1.06 1.46", "N 0.30 1.60 -1.46", "N 0.30 1.60 1.46", "N 1.74 -1.00 -1.63", "N 1.74 -1.00 1.63", "Ta -2.64 -0.22 0.00", "Ta -1.13 2.39 0.00", "Ta 0.29 -0.16 -2.87", "Ta 0.29 -0.16 2.87", "Ta -1.17 -2.71 0.00", "Ta 1.76 2.37 0.00", "Ta 2.65 -1.50 0.00", "N -2.59 1.50 -1.47", "N -2.59 1.50 1.47", "N 0.20 -3.58 -1.49", "N 0.20 -3.58 1.49", "N 3.20 1.62 -1.49", "N 3.20 1.62 1.49", "Ta -2.65 -0.17 -2.89", "Ta -2.65 -0.17 2.89", "Ta -1.18 2.38 -2.89", "Ta -1.18 2.38 2.89", "Ta -1.19 -2.72 -2.89", "Ta -1.19 -2.72 2.89", "Ta 1.76 2.40 -2.88", "Ta 1.76 2.40 2.88", "Ta 1.74 -2.72 -2.83", "Ta 1.74 -2.72 2.83", "Ta 3.23 -0.15 -2.83", "Ta 3.23 -0.15 2.83", "N -4.12 -1.01 -1.43", "N -4.12 -1.01 1.43", "N -1.19 4.07 -1.43", "N -1.19 4.07 1.43"]}, "notes_on_the_results": {"doubts": ["1 of the search's elastic bands or relaxations gave no result, which could hide a lower path."]}, "warnings_in_any_run_including_those_set_aside": {"cutoff_below_recommended": "The cutoff of 420 eV is below the recommended 500 eV.", "changed_orbitals": "An atom's p, d or f electrons moved to other orbitals or atoms between two SCF runs.", "neb_electronic_states": "The barrier may be based on energies from two different electronic states.", "neb_end_point": "The last end point has a residual force of 0.14 eV/Å, so the barrier from this end point is underestimated."}, "run_times": ["a stretch of the search, which is many r²SCAN relaxations and elastic bands, in our DFT code, 4 runs (95 atoms): 659 to 6,947 s each on 16 vCPUs (AMD EPYC).", "r²SCAN single point, at the higher cutoff and on the finer mesh, in our DFT code, 3 runs (95 atoms): 239 to 334 s each on 16 vCPUs (AMD EPYC)."]}